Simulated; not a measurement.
{"formula": "LiScPtAl", "space_group": "F-43m", "property": "relaxed structure and formation energy", "method": {"name": "r²SCAN", "program": "dft", "known_error": "On alloys and other crystals with few anions or none in our tests, it missed measured formation enthalpies by 0.05 eV per atom and volumes by 1.5% on average. Its competing phases and elements may have used any of our builds. Put on one zero, their energies agreed within 0.13 meV per atom in nine of ten, but about one magnetic run in fifty ended in another state."}, "notes": ["A learned potential took the relaxation's first steps, and DFT finished it. No distortion of lower symmetry was looked for, except any that an order of spins or orbitals brings, so the crystal may be unstable against one.", "The values with spin–orbit coupling rest on a further run, with no atom moved. All the others leave it out.", "The hull is built from a list of measured and predicted phases of these elements, in the same method. Most of those were relaxed by a learned potential and then loosely by DFT, which in a few left the potential's cell as it was.", "In our tests the cohesive energies of 22 transition metals missed by 0.4 eV per atom on average, and a compound carries its elements' errors in proportion.", "The states at the Fermi level are averaged over about 0.1 eV.", "Our list of phases has no other structure of this formula, so none was compared."], "structure": {"cell": {"a": 6.318}, "sites": [["Li", "4a", 0, 0, 0], ["Sc", "4c", 0.25, 0.25, 0.25], ["Pt", "4b", 0.5, 0.5, 0.5], ["Al", "4d", 0.75, 0.75, 0.75]], "relaxed_in": "r²SCAN", "before_relaxation": {"source": "a calculated one from the Open Quantum Materials Database", "space_group": "F-43m", "cell": {"a": 6.335}, "sites": [["Li", "4a", 0, 0, 0], ["Sc", "4c", 0.25, 0.25, 0.25], ["Pt", "4b", 0.5, 0.5, 0.5], ["Al", "4d", 0.75, 0.75, 0.75]]}}, "values": {"formation_energy_eV_per_atom": -0.937, "energy_above_hull_meV_per_atom": 0, "cohesive_energy_eV_per_atom": 4.66, "band_gap_eV": 0.0, "states_at_fermi_level_per_eV_per_atom": 0.72, "unenhanced_sommerfeld_coefficient_mJ_per_K2_per_mol_of_atoms": 1.7, "density_g_per_cm3": 7.21, "volume_Å3_per_atom": 15.76, "magnetic_order": "none", "formation_energy_with_spin_orbit_eV_per_atom": -0.936, "band_gap_with_spin_orbit_eV": 0.0, "states_at_fermi_level_with_spin_orbit_per_eV_per_atom": 0.69, "dimensions_of_bonding": 3, "is_polar": false, "nearest_neighbours_Å": {"Li–Al": 2.74, "Li–Sc": 2.74, "Sc–Pt": 2.74}, "neighbours": {"Li": "4 Sc at 2.74 Å, 4 Al at 2.74 Å and 6 Pt at 3.16 Å", "Sc": "4 Li at 2.74 Å, 4 Pt at 2.74 Å and 6 Al at 3.16 Å", "Pt": "4 Sc at 2.74 Å, 4 Al at 2.74 Å and 6 Li at 3.16 Å", "Al": "4 Li at 2.74 Å, 4 Pt at 2.74 Å and 6 Sc at 3.16 Å"}, "lowest_mixture_of_other_formulas": [{"formula": "ScPtAl", "space_group": "Pnma", "share_of_atoms": 0.75, "formation_energy_eV_per_atom": -1.232, "structure_is_by_analogy": true}, {"formula": "Li", "share_of_atoms": 0.25}], "energy_above_that_mixture_meV_per_atom": -13}, "notes_on_the_results": {"notes": ["The formation energy is relative to bcc Li, hcp Sc (ferromagnetic in r²SCAN, unlike the real metal; the moments lower that metal by about 40 meV per Sc atom), fcc Pt and fcc Al.", "The relaxed crystal is itself among the listed phases, one from OQMD.", "No lower state came from starting with parallel or opposed spins."]}, "run_times": {"relaxation_and_ground_state": ["The learned potential PET-MAD, first guess at the structure, which DFT may not use (4 atoms): 15 s on 4 vCPUs (Intel Xeon).", "r²SCAN single point, 7 runs: from 5 s (4 atoms, 8×8×8 k-mesh, light settings) to 15 s (8 atoms, 256 k-points, spin-polarised, light settings) on 4 vCPUs (Intel Xeon), summing to 56 s.", "r²SCAN relaxation, 2 runs (4 atoms, 4 steps): 8 s (9×9×9 k-mesh) and 16 s (15×15×15 k-mesh) on 4 vCPUs (Intel Xeon).", "r²SCAN single point with band energies (4 atoms, 9×9×9 k-mesh, bands at 132 k-points): 7 s on 4 vCPUs (Intel Xeon).", "r²SCAN single point with density of states (4 atoms, 13×13×13 k-mesh): 9 s on 4 vCPUs (Intel Xeon).", "r²SCAN+SOC single point with density of states (4 atoms, 13×13×13 k-mesh): 13 s on 16 vCPUs (Intel Xeon).", "Together these used 11 vCPU-minutes."]}}